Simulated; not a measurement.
{"series": "Monolayers with Y on the site of an anion", "what_changes": "the host", "about": "These values are gathered from the members' own records, and the series may have further members that aren't given here. A pair of members is compared in the methods that have both. The methods disagree on it if two put it in opposite orders, each by more than any stated margin, and it's otherwise too close to tell if one is within that margin. Signs are counted likewise. A percentage is null where the mean size is within the margin. Agreement between methods doesn't show that they're right.", "quantities": [{"quantity": "the neutral defect's formation energy, with every element from its own phase, in eV", "methods_and_checks": ["Plane-wave DFT in our DFT code, of single defects or pairs in free-standing monolayers, in cells of 72 to 252 sites at Γ, with no spin–orbit coupling. Each charge's lowest shape and spin was searched for, and charged cells are corrected to a lone defect. HSE06, r²SCAN+rVV10 and rev-vdW-DF2 are relaxed on their own lattices. The screened hybrid, whose exact exchange follows the sheet's screening, is a single point on HSE06's structure. X_Y is X on a site of Y, v a vacancy, ad an adatom and i an interstitial. The levels missed their lab check, by about 15% of the gap against 12 that were measured on substrates, and ordered those no better than chance. HSE06's type of doping was right in 24 of 26 cases. No formation energy was checked against a measurement."], "members": [{"member": "Y_S in MoS₂", "HSE06": 1.17, "r²SCAN+rVV10": 1.23, "rev-vdW-DF2": 1.36}, {"member": "Y_S in WS₂", "HSE06": 1.96, "r²SCAN+rVV10": 1.92, "rev-vdW-DF2": 1.99}, {"member": "Y_Se in MoSe₂", "HSE06": 1.29, "r²SCAN+rVV10": 1.31, "rev-vdW-DF2": 1.38}, {"member": "Y_Te in MoTe₂", "HSE06": 0.97, "r²SCAN+rVV10": 0.98, "rev-vdW-DF2": 1.04}, {"member": "Y_N in h-BN", "note": "At the charge 0, r²SCAN+rVV10 has another shape or spin than HSE06, and rev-vdW-DF2 starts from that. At the charge 0 the same atoms were 1.3 eV lower as another defect, in HSE06, which isn't counted.", "HSE06": 9.83, "r²SCAN+rVV10": 9.81, "rev-vdW-DF2": 9.48}, {"member": "Y_Se in InSe", "note": "At the charge 0 the same atoms were 1.2 eV lower as another defect, in HSE06, which isn't counted.", "HSE06": 2.73, "r²SCAN+rVV10": 2.61, "rev-vdW-DF2": 2.28}, {"member": "Y_S in HfS₂", "note": "The defect overlaps its images, so this value depends on the cell's size. In r²SCAN+rVV10 it moves by +0.24 eV from Γ to the zone's boundary. In r²SCAN+rVV10 and rev-vdW-DF2 a carrier spreads over the cell, unlike in HSE06.", "HSE06": 3.76, "r²SCAN+rVV10": 3.6, "rev-vdW-DF2": 2.99}, {"member": "Y_S in ZrS₂", "note": "The defect overlaps its images, so this value depends on the cell's size. In r²SCAN+rVV10 it moves by +0.22 eV from Γ to the zone's boundary. In r²SCAN+rVV10, rev-vdW-DF2 and r²SCAN+rVV10 in VASP a carrier spreads over the cell, unlike in HSE06. At the charge 0, r²SCAN+rVV10 has another shape or spin than HSE06, and rev-vdW-DF2 starts from that. At the charge 0 the same atoms were 0.8 eV lower as another defect, in HSE06, which isn't counted.", "HSE06": 3.03, "r²SCAN+rVV10": 2.83, "rev-vdW-DF2": 2.29}, {"member": "Y_Se in HfSe₂", "note": "The defect overlaps its images, so this value depends on the cell's size. In r²SCAN+rVV10 it moves by +0.25 eV from Γ to the zone's boundary. In r²SCAN+rVV10 and rev-vdW-DF2 a carrier spreads over the cell, unlike in HSE06.", "HSE06": 3.53, "r²SCAN+rVV10": 3.33, "rev-vdW-DF2": 2.68}, {"member": "Y_Se in ZrSe₂", "note": "A carrier spreads over the cell, so this value depends on the cell's size. In r²SCAN+rVV10 it moves by +0.34 eV from Γ to the zone's boundary.", "HSE06": 2.8, "r²SCAN+rVV10": 2.56, "rev-vdW-DF2": 1.9}, {"member": "Y_Se in PtSe₂", "note": "The defect overlaps its images, so this value depends on the cell's size. In r²SCAN+rVV10 it moves by +0.19 eV from Γ to the zone's boundary. At the charge 0, r²SCAN+rVV10 has another shape or spin than HSE06, and rev-vdW-DF2 starts from that. At the charge 0 the same atoms were 0.1 eV lower as another defect, in HSE06, which isn't counted.", "HSE06": -0.32, "r²SCAN+rVV10": -0.35, "rev-vdW-DF2": -0.34}, {"member": "Y_S in PtS₂", "HSE06": -0.48, "r²SCAN+rVV10": -0.54, "rev-vdW-DF2": -0.47}, {"member": "Y_S in SnS₂", "note": "At the charge 0 the same atoms were 1.9 eV lower as another defect, in HSE06, which isn't counted.", "HSE06": -0.14, "r²SCAN+rVV10": 0.16, "rev-vdW-DF2": -0.51}, {"member": "Y_Se in SnSe₂", "note": "The defect overlaps its images, so this value depends on the cell's size. In r²SCAN+rVV10 it moves by +0.20 eV from Γ to the zone's boundary. In rev-vdW-DF2 a carrier spreads over the cell, unlike in HSE06. At the charge 0 the same atoms were 1.4 eV lower as another defect, in HSE06, which isn't counted.", "HSE06": -1.05, "r²SCAN+rVV10": -0.78, "rev-vdW-DF2": -1.42}, {"member": "Y_Se in PdSe₂", "note": "The defect bends or strains the whole cell, so its energies depend on the cell's size, and a substrate would change them.", "HSE06": 0.11, "r²SCAN+rVV10": -0.09, "rev-vdW-DF2": -0.13}, {"member": "Y_S in GaS", "note": "At the charge 0 the same atoms were 0.8 eV lower as another defect, in HSE06, which isn't counted.", "HSE06": 3.25, "r²SCAN+rVV10": 3.19, "rev-vdW-DF2": 2.86}], "agreement": {"margin": 0.1, "all methods": {"on_each_member's_sign": {"agree": 14, "disagree": 2}, "on_each_pair's_order": {"agree": 112, "disagree": 3, "too_close_to_tell": 5}}, "r²SCAN+rVV10 against HSE06": {"on_each_member's_sign": {"agree": 14, "disagree": 1, "too_close_to_tell": 1}, "on_each_pair's_order": {"agree": 117, "disagree": 1, "too_close_to_tell": 2}, "mean_difference": -0.0419, "mean_absolute_difference_as_percent_of_the_mean_size": 5.5, "mean_absolute_difference_in_changes_between_members_as_percent_of_their_mean_size": 6.4}, "rev-vdW-DF2 against HSE06": {"on_each_member's_sign": {"agree": 15, "disagree": 1}, "on_each_pair's_order": {"agree": 113, "disagree": 2, "too_close_to_tell": 5}, "mean_difference": -0.316, "mean_absolute_difference_as_percent_of_the_mean_size": 16.0, "mean_absolute_difference_in_changes_between_members_as_percent_of_their_mean_size": 15.4}}}, {"quantity": "the (+1/0) level, in eV above the middle of each method's own gap", "methods_and_checks": ["Plane-wave DFT in our DFT code, of single defects or pairs in free-standing monolayers, in cells of 72 to 252 sites at Γ, with no spin–orbit coupling. Each charge's lowest shape and spin was searched for, and charged cells are corrected to a lone defect. HSE06, r²SCAN+rVV10 and rev-vdW-DF2 are relaxed on their own lattices. The screened hybrid, whose exact exchange follows the sheet's screening, is a single point on HSE06's structure. X_Y is X on a site of Y, v a vacancy, ad an adatom and i an interstitial. The levels missed their lab check, by about 15% of the gap against 12 that were measured on substrates, and ordered those no better than chance. HSE06's type of doping was right in 24 of 26 cases. No formation energy was checked against a measurement."], "members": [{"member": "Y_S in MoS₂", "note": "HSE06's gap is 2.22 eV.", "HSE06": -0.46, "screened hybrid": -0.4, "r²SCAN+rVV10": -0.45, "rev-vdW-DF2": -0.53}, {"member": "Y_S in WS₂", "note": "HSE06's gap is 2.36 eV.", "HSE06": -0.56, "screened hybrid": -0.52, "r²SCAN+rVV10": -0.53, "rev-vdW-DF2": -0.62}, {"member": "Y_Se in MoSe₂", "note": "HSE06's gap is 1.98 eV.", "HSE06": -0.49, "screened hybrid": -0.43, "r²SCAN+rVV10": -0.45, "rev-vdW-DF2": -0.54}, {"member": "Y_Te in MoTe₂", "note": "HSE06's gap is 1.57 eV.", "HSE06": -0.4, "screened hybrid": -0.34, "r²SCAN+rVV10": -0.36, "rev-vdW-DF2": -0.43}, {"member": "Y_N in h-BN", "note": "HSE06's gap is 5.67 eV. At the charge 0, r²SCAN+rVV10 has another shape or spin than HSE06, and rev-vdW-DF2 starts from that. At the charge 0 the same atoms were 1.3 eV lower as another defect, in HSE06, which isn't counted.", "HSE06": -0.66, "screened hybrid": -0.38, "r²SCAN+rVV10": -0.98, "rev-vdW-DF2": -0.8}, {"member": "Y_Se in InSe", "note": "HSE06's gap is 2.27 eV. At the charge +1 the same atoms were 0.2 eV lower as another defect, in HSE06, which isn't counted. At the charge 0 the same atoms were 1.2 eV lower as another defect, in HSE06, which isn't counted.", "HSE06": 0.03, "screened hybrid": -0.02, "r²SCAN+rVV10": -0.11}, {"member": "Y_S in HfS₂", "note": "HSE06's gap is 2.18 eV. The defect overlaps its images, so this value depends on the cell's size. In r²SCAN+rVV10 it moves by +0.13 eV from Γ to the zone's boundary. In r²SCAN+rVV10, rev-vdW-DF2 and r²SCAN+rVV10 with spin–orbit coupling a carrier spreads over the cell, unlike in HSE06.", "HSE06": 0.76, "screened hybrid": 0.74, "r²SCAN+rVV10": 0.59, "rev-vdW-DF2": 0.35}, {"member": "Y_S in ZrS₂", "note": "HSE06's gap is 2.05 eV. In r²SCAN+rVV10, rev-vdW-DF2, r²SCAN+rVV10 with spin–orbit coupling and r²SCAN+rVV10 in VASP a carrier spreads over the cell, unlike in HSE06. At the charge 0, r²SCAN+rVV10 has another shape or spin than HSE06, and rev-vdW-DF2 starts from that. At the charge 0 the same atoms were 0.8 eV lower as another defect, in HSE06, which isn't counted.", "HSE06": 0.76, "screened hybrid": 0.73, "r²SCAN+rVV10": 0.57, "rev-vdW-DF2": 0.4}, {"member": "Y_Se in HfSe₂", "note": "HSE06's gap is 1.36 eV. In r²SCAN+rVV10, rev-vdW-DF2 and r²SCAN+rVV10 with spin–orbit coupling a carrier spreads over the cell, unlike in HSE06.", "HSE06": 0.43, "screened hybrid": 0.41, "r²SCAN+rVV10": 0.29, "rev-vdW-DF2": 0.11}, {"member": "Y_Se in ZrSe₂", "note": "HSE06's gap is 1.21 eV. A carrier spreads over the cell, so this is a shallow, band-like level whose depth is mostly set by the cell's size, above all in the screened hybrid. In r²SCAN+rVV10 it moves by +0.04 eV from Γ to the zone's boundary.", "HSE06": 0.42, "screened hybrid": 0.41, "r²SCAN+rVV10": 0.27, "rev-vdW-DF2": 0.08}, {"member": "Y_Se in PtSe₂", "note": "HSE06's gap is 1.98 eV. At the charge 0, r²SCAN+rVV10 has another shape or spin than HSE06, and rev-vdW-DF2 starts from that. At the charge 0 the same atoms were 0.1 eV lower as another defect, in HSE06, which isn't counted.", "HSE06": -0.63, "screened hybrid": -0.52, "r²SCAN+rVV10": -0.46, "rev-vdW-DF2": -0.37}, {"member": "Y_S in PtS₂", "note": "HSE06's gap is 2.69 eV.", "HSE06": -0.52, "screened hybrid": -0.5, "r²SCAN+rVV10": -0.45, "rev-vdW-DF2": -0.41}, {"member": "Y_S in SnS₂", "note": "HSE06's gap is 2.52 eV. At the charge 0 the same atoms were 1.9 eV lower as another defect, in HSE06, which isn't counted.", "HSE06": 0.63, "screened hybrid": 0.63, "r²SCAN+rVV10": 0.52, "rev-vdW-DF2": 0.34}, {"member": "Y_Se in SnSe₂", "note": "HSE06's gap is 1.52 eV. In rev-vdW-DF2 a carrier spreads over the cell, unlike in HSE06. At the charge 0 the same atoms were 1.4 eV lower as another defect, in HSE06, which isn't counted.", "HSE06": 0.38, "screened hybrid": 0.37, "r²SCAN+rVV10": 0.25, "rev-vdW-DF2": 0.09}, {"member": "Y_Se in PdSe₂", "note": "HSE06's gap is 2.21 eV.", "HSE06": -0.77, "screened hybrid": -0.74, "r²SCAN+rVV10": -0.65, "rev-vdW-DF2": -0.58}, {"member": "Y_S in GaS", "note": "HSE06's gap is 3.24 eV. At the charge 0 the same atoms were 0.8 eV lower as another defect, in HSE06, which isn't counted.", "HSE06": -0.3, "screened hybrid": -0.38, "r²SCAN+rVV10": -0.43, "rev-vdW-DF2": -0.24}], "agreement": {"margin": 0.1, "all methods": {"on_each_member's_sign": {"agree": 13, "disagree": 0, "too_close_to_tell": 3}, "on_each_pair's_order": {"agree": 83, "disagree": 6, "too_close_to_tell": 31}}, "screened hybrid against HSE06": {"on_each_member's_sign": {"agree": 15, "disagree": 0, "too_close_to_tell": 1}, "on_each_pair's_order": {"agree": 94, "disagree": 1, "too_close_to_tell": 25}, "mean_difference": 0.0275, "mean_absolute_difference_as_percent_of_the_mean_size": 10.7, "mean_absolute_difference_in_changes_between_members_as_percent_of_their_mean_size": 13.2}, "r²SCAN+rVV10 against HSE06": {"on_each_member's_sign": {"agree": 15, "disagree": 0, "too_close_to_tell": 1}, "on_each_pair's_order": {"agree": 91, "disagree": 1, "too_close_to_tell": 28}, "mean_difference": -0.0625, "mean_absolute_difference_as_percent_of_the_mean_size": 23.9, "mean_absolute_difference_in_changes_between_members_as_percent_of_their_mean_size": 23.8}, "rev-vdW-DF2 against HSE06": {"on_each_member's_sign": {"agree": 13, "disagree": 0, "too_close_to_tell": 2}, "on_each_pair's_order": {"agree": 78, "disagree": 3, "too_close_to_tell": 24}, "mean_difference": -0.116, "mean_absolute_difference_as_percent_of_the_mean_size": 36.5, "mean_absolute_difference_in_changes_between_members_as_percent_of_their_mean_size": 38.3}}}, {"quantity": "the (0/-1) level, in eV above the middle of each method's own gap", "methods_and_checks": ["Plane-wave DFT in our DFT code, of single defects or pairs in free-standing monolayers, in cells of 72 to 252 sites at Γ, with no spin–orbit coupling. Each charge's lowest shape and spin was searched for, and charged cells are corrected to a lone defect. HSE06, r²SCAN+rVV10 and rev-vdW-DF2 are relaxed on their own lattices. The screened hybrid, whose exact exchange follows the sheet's screening, is a single point on HSE06's structure. X_Y is X on a site of Y, v a vacancy, ad an adatom and i an interstitial. The levels missed their lab check, by about 15% of the gap against 12 that were measured on substrates, and ordered those no better than chance. HSE06's type of doping was right in 24 of 26 cases. No formation energy was checked against a measurement."], "members": [{"member": "Y_S in MoS₂", "note": "HSE06's gap is 2.22 eV.", "HSE06": 0.6, "screened hybrid": 0.65, "r²SCAN+rVV10": 0.61, "rev-vdW-DF2": 0.52}, {"member": "Y_S in WS₂", "note": "HSE06's gap is 2.36 eV.", "HSE06": 0.62, "screened hybrid": 0.65, "r²SCAN+rVV10": 0.63, "rev-vdW-DF2": 0.53}, {"member": "Y_Se in MoSe₂", "note": "HSE06's gap is 1.98 eV.", "HSE06": 0.45, "screened hybrid": 0.51, "r²SCAN+rVV10": 0.49, "rev-vdW-DF2": 0.4}, {"member": "Y_Te in MoTe₂", "note": "HSE06's gap is 1.57 eV.", "HSE06": 0.33, "screened hybrid": 0.4, "r²SCAN+rVV10": 0.36, "rev-vdW-DF2": 0.31}, {"member": "Y_N in h-BN", "note": "HSE06's gap is 5.67 eV. In HSE06, r²SCAN+rVV10, rev-vdW-DF2 and r²SCAN+rVV10 with spin–orbit coupling electrons reach far into the cell's vacuum, so that state may not be bound. At the charge 0, r²SCAN+rVV10 has another shape or spin than HSE06, and rev-vdW-DF2 starts from that. At the charge 0 the same atoms were 1.3 eV lower as another defect, in HSE06, which isn't counted.", "HSE06": 1.75, "screened hybrid": 1.92, "r²SCAN+rVV10": 1.47, "rev-vdW-DF2": 1.46}, {"member": "Y_Se in InSe", "note": "HSE06's gap is 2.27 eV. At the charge 0 the same atoms were 1.2 eV lower as another defect, in HSE06, which isn't counted.", "HSE06": 0.79, "screened hybrid": 0.85, "r²SCAN+rVV10": 0.75, "rev-vdW-DF2": 0.69}, {"member": "Y_S in HfS₂", "note": "HSE06's gap is 2.18 eV. In r²SCAN+rVV10 and r²SCAN+rVV10 with spin–orbit coupling a carrier spreads over the cell, unlike in HSE06. At the charge -1, r²SCAN+rVV10 has another shape or spin than HSE06, and rev-vdW-DF2 starts from that.", "HSE06": 1.14, "screened hybrid": 1.13, "r²SCAN+rVV10": 0.98}, {"member": "Y_S in ZrS₂", "note": "No such level was found in or near the gap."}, {"member": "Y_Se in HfSe₂", "note": "HSE06's gap is 1.36 eV. The defect overlaps its images, so this value depends on the cell's size.", "HSE06": 0.75, "screened hybrid": 0.74}, {"member": "Y_Se in ZrSe₂", "note": "HSE06's gap is 1.21 eV. A carrier spreads over the cell at one of the two charges, so this value depends on the cell's size.", "HSE06": 0.71, "screened hybrid": 0.73}, {"member": "Y_Se in PtSe₂", "note": "HSE06's gap is 1.98 eV. At the charge 0, r²SCAN+rVV10 has another shape or spin than HSE06, and rev-vdW-DF2 starts from that. At the charge 0 the same atoms were 0.1 eV lower as another defect, in HSE06, which isn't counted.", "HSE06": -0.09, "screened hybrid": -0.01, "r²SCAN+rVV10": 0.03, "rev-vdW-DF2": 0.1}, {"member": "Y_S in PtS₂", "note": "HSE06's gap is 2.69 eV. At the charge -1, r²SCAN+rVV10 has another shape or spin than HSE06, and rev-vdW-DF2 starts from that.", "HSE06": 0.43, "screened hybrid": 0.51, "r²SCAN+rVV10": 0.58, "rev-vdW-DF2": 0.64}, {"member": "Y_S in SnS₂", "note": "HSE06's gap is 2.52 eV. At the charge -1, r²SCAN+rVV10 has another shape or spin than HSE06, and rev-vdW-DF2 starts from that. At the charge 0 the same atoms were 1.9 eV lower as another defect, in HSE06, which isn't counted.", "HSE06": 1.07, "screened hybrid": 1.12, "r²SCAN+rVV10": 0.86, "rev-vdW-DF2": 1.01}, {"member": "Y_Se in SnSe₂", "note": "HSE06's gap is 1.52 eV. At the charge 0 the same atoms were 1.4 eV lower as another defect, in HSE06, which isn't counted.", "HSE06": 0.81, "screened hybrid": 0.85, "r²SCAN+rVV10": 0.75}, {"member": "Y_Se in PdSe₂", "note": "HSE06's gap is 2.21 eV.", "HSE06": 0.1, "screened hybrid": 0.11, "r²SCAN+rVV10": 0.12, "rev-vdW-DF2": 0.17}, {"member": "Y_S in GaS", "note": "HSE06's gap is 3.24 eV. At the charge 0 the same atoms were 0.8 eV lower as another defect, in HSE06, which isn't counted.", "HSE06": 0.74, "screened hybrid": 0.79, "r²SCAN+rVV10": 0.71, "rev-vdW-DF2": 0.52}], "agreement": {"margin": 0.1, "all methods": {"on_each_member's_sign": {"agree": 13, "disagree": 0, "too_close_to_tell": 2}, "on_each_pair's_order": {"agree": 79, "disagree": 3, "too_close_to_tell": 23}}, "screened hybrid against HSE06": {"on_each_member's_sign": {"agree": 13, "disagree": 0, "too_close_to_tell": 2}, "on_each_pair's_order": {"agree": 87, "disagree": 0, "too_close_to_tell": 18}, "mean_difference": 0.05, "mean_absolute_difference_as_percent_of_the_mean_size": 7.6, "mean_absolute_difference_in_changes_between_members_as_percent_of_their_mean_size": 9.6}, "r²SCAN+rVV10 against HSE06": {"on_each_member's_sign": {"agree": 11, "disagree": 0, "too_close_to_tell": 2}, "on_each_pair's_order": {"agree": 66, "disagree": 0, "too_close_to_tell": 12}, "mean_difference": -0.0308, "mean_absolute_difference_as_percent_of_the_mean_size": 13.0, "mean_absolute_difference_in_changes_between_members_as_percent_of_their_mean_size": 25.8}, "rev-vdW-DF2 against HSE06": {"on_each_member's_sign": {"agree": 9, "disagree": 0, "too_close_to_tell": 2}, "on_each_pair's_order": {"agree": 43, "disagree": 3, "too_close_to_tell": 9}, "mean_difference": -0.04, "mean_absolute_difference_as_percent_of_the_mean_size": 19.8, "mean_absolute_difference_in_changes_between_members_as_percent_of_their_mean_size": 31.6}}}]}